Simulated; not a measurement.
{"formula": "AgCd2AlSe4", "space_group": "I-42m", "property": "vacancy", "of": {"defect": "Cd vacancy", "charge": 0}, "method": {"name": "r²SCAN+rVV10 supercell, relaxed in a fixed cell", "program": "dft", "known_error": "In 25 pure metals the vacancy's energy was 0.3 eV from the measured one on average and up to 1.1 eV off, and five vacancies other than O's in compounds with a gap were 0.2 to 1.1 eV too low; no alloy or metallic compound was checked, and of magnetic compounds only two oxides, whose O vacancies were 0.3 and 0.9 eV too high."}, "notes": ["It is in a supercell of 64 atoms that repeats every 12.1 Å.", "In the compound the chemical potential of Cd is at most its element's, and wherever it is lower, the vacancy costs less by as much.", "This functional tends to spread holes that may really be localised, with a distortion and a deep level, and no starting structure was made to localise a single one.", "Only the neutral defect was calculated, though in a crystal with a gap a charged one may cost less.", "The remaining notes are on the crystal's structure and ground state.", "r²SCAN+rVV10 puts Cu's and Ag's filled d levels too high, so such a compound's gap is typically 0.6 to 1.1 eV too narrow, and can close."], "structure": {"cell": {"a": 6.048, "c": 11.497}, "sites": [["Ag", "2a", 0, 0, 0], ["Cd", "4d", 0, 0.5, 0.25], ["Al", "2b", 0, 0, 0.5], ["Se", "8i", 0.2317, 0.2317, 0.3836]], "relaxed_in": "r²SCAN+rVV10", "starting_structure": "a calculated one, made by putting other elements into a structure from the Materials Project or the Crystallography Open Database and relaxing it with the learned potential PET-OMat"}, "values": {"formation_energy_with_its_atom_put_in_its_element_eV": 3.3, "the_same_with_no_atom_moved_eV": 3.65, "element_as": "hcp Cd (space group P6_3/mmc)", "change_of_net_moment_muB": 1.9}, "ground_state": {"method": "r²SCAN+rVV10", "program": "dft", "energy_above_hull_meV_per_atom": 0, "magnetic_order": "none"}, "notes_on_the_results": {"notes": ["Relaxing moves the nearest atoms: 4 Se by 0.24 Å inwards.", "The crystal's gap in r²SCAN+rVV10 is 1.29 eV, and the vacancy leaves 2.0 holes in the valence band or near it.", "A learned potential (PET-OMat) gave DFT its first guess, and found no other low minimum by pushing the atoms around this vacancy. Two further starting structures for DFT had a new bond between two of the vacancy's anions. Those gave no clearly lower form. Also relaxed: the same site from a starting structure with bonded anions, 0.55 eV higher (its largest move is Se's 0.92 Å and its shortest new contact is Se–Se at 2.45 Å); the same site from a starting structure with bonded anions, 0.58 eV higher (its largest move is Se's 1.28 Å and its shortest new contact is Se–Se at 2.43 Å). A hybrid might put the form with bonded anions lowest, since a functional without exact exchange favours holes that are spread out. HSE with 34.5% exact exchange and spin–orbit coupling puts the Te–Te pair of CdTe's Cd vacancy 0.52 eV under the tetrahedral form (Kavanagh et al., arXiv:2103.00984)."]}, "run_times": {"this_property": ["The learned potential PET-OMat, relaxations of a supercell with a vacancy (63 atoms, 1 defect position): 41 s on 16 vCPUs (AMD EPYC).", "r²SCAN+rVV10 relaxation in a fixed cell, 5 runs (9 k-points): from 72 s (64 atoms, 4 steps) to 3.2 min (63 atoms, 12 steps) on 16 vCPUs (Intel Xeon), summing to 11 min.", "r²SCAN+rVV10 single point, 10 runs (63 atoms, spin-polarised): from 39 s to 3.8 min (both of those: 9 k-points) on 16 vCPUs, summing to 19 min.", "r²SCAN+rVV10 single point, 2 runs (8 atoms): 8 s (72 k-points) and 12 s (128 k-points) on 4 vCPUs (Intel Xeon 6975P-C).", "Together these used 8.2 vCPU-hours.", "Its runs, timed or not, include those on the perfect crystal, but not any shared ones behind its element's energy."]}}